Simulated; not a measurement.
{"formula": "LaNiIn4", "space_group": "Cmcm", "property": "Raman spectrum", "method": {"name": "harmonic modes at Γ, from force constants by perturbation theory in r²SCAN", "program": "The DFT code, with our own scripts for the modes and their symmetries", "known_error": "In our tests on 8 metals, half of 23 measured Raman lines were met within 2.1%, but three were 13 to 15% off."}, "notes": ["The lines' areas aren't calculated.", "The k-points can move a metal's low modes far: in our tests a denser mesh raised one by half in one metal, and made a large imaginary one real in another."], "caution": "Some of these results are doubtful; see the notes after them.", "values": {"lines_allowed_by_symmetry": 15, "strongest_line_cm-1": null, "strongest_line_percent_of_area": null, "strongest_line_efficiency_1e-9_per_cm_per_sr": null, "total_efficiency_1e-9_per_cm_per_sr": null, "lines": [{"frequency_cm-1": 58, "symmetry": "B3g", "kinetic_energy_and_motion": "La 55%, In 43%"}, {"frequency_cm-1": 72, "symmetry": "B1g", "kinetic_energy_and_motion": "In 57%, La 25%, Ni 18%"}, {"frequency_cm-1": 81, "symmetry": "Ag", "kinetic_energy_and_motion": "La 56%, In 36%"}, {"frequency_cm-1": 88, "symmetry": "B3g", "kinetic_energy_and_motion": "In 95%"}, {"frequency_cm-1": 94, "symmetry": "B1g", "kinetic_energy_and_motion": "In 83%"}, {"frequency_cm-1": 102, "symmetry": "B3g", "kinetic_energy_and_motion": "In 84%"}, {"frequency_cm-1": 110, "symmetry": "B1g", "kinetic_energy_and_motion": "La 57%, Ni 32%"}, {"frequency_cm-1": 112, "symmetry": "Ag", "kinetic_energy_and_motion": "In 69%, Ni 20%"}, {"frequency_cm-1": 118, "symmetry": "B3g", "kinetic_energy_and_motion": "In 60%, La 36%"}, {"frequency_cm-1": 123, "symmetry": "Ag", "kinetic_energy_and_motion": "In 66%, La 25%"}, {"frequency_cm-1": 124, "symmetry": "B2g", "kinetic_energy_and_motion": "In 100%"}, {"frequency_cm-1": 158, "symmetry": "Ag", "kinetic_energy_and_motion": "In 88%"}, {"frequency_cm-1": 167, "symmetry": "B1g", "kinetic_energy_and_motion": "In 50%, Ni 45%"}, {"frequency_cm-1": 199, "symmetry": "B3g", "kinetic_energy_and_motion": "Ni 83%, In 17%"}, {"frequency_cm-1": 216, "symmetry": "Ag", "kinetic_energy_and_motion": "Ni 58%, In 42%"}], "optical_modes_by_where_symmetry_allows_them": {"Raman": "5Ag + 4B1g + B2g + 5B3g", "infrared": "6B1u + 6B2u + 4B3u", "neither Raman nor infrared": "2Au"}}, "structure": {"cell": {"a": 4.497, "b": 16.949, "c": 7.24}, "sites": [["La", "4c", 0, 0.3831, 0.25], ["Ni", "4c", 0, 0.7263, 0.25], ["In", "4a", 0, 0, 0], ["In", "4c", 0, 0.5768, 0.25], ["In", "8f", 0, 0.1899, 0.0495]], "relaxed_in": "r²SCAN", "starting_structure": "a measured one from the Crystallography Open Database"}, "ground_state": {"method": "r²SCAN", "program": "dft", "energy_above_hull_meV_per_atom": 0, "magnetic_order": "none"}, "notes_on_the_results": {"notes": ["In r²SCAN the crystal has no gap, so any laser would be in resonance.", "A separate calculation of its harmonic spectrum, by frozen waves, found no imaginary mode at its own wavevectors."]}, "run_times": {"this_property": ["r²SCAN DFPT Γ-point phonons with their ground state (12 atoms, 360 k-points): 38 min on 16 vCPUs (Intel Xeon)."]}}